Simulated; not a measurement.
{"title": "A matched pair for the selective deposition of Ru: Ru(EtCp)₂, with Si(nPr)Cl₃ as the inhibitor, on Ru(0001) and on Si₃N₄", "precursor": "Ru(EtCp)₂ [bis(ethylcyclopentadienyl)ruthenium]", "inhibitor": "Si(nPr)Cl₃ [trichloro(propyl)silane]", "co-reactant": "H₂ [hydrogen]", "series": ["Selective deposition: Ru(EtCp)₂ [bis(ethylcyclopentadienyl)ruthenium], after each inhibitor, on two surfaces. The first is bare Ru(0001), and the second is amorphous Si₃N₄ with 4.3 NH₂ and 4.3 NH per nm²"], "method": "Plane-wave PAW DFT, on periodic slabs. Learned potentials quenched any glass and proposed the poses and paths, and r²SCAN+rVV10 refined the lowest, so it gives the structures, bond lengths and charges. The other functionals' energies are single points on those structures, with hybrids only where the slab has a gap. A lower pose or path may exist, and only a few sorts of first reaction were searched. On a layer those were up to three sorts at what is left of the surface, and one attack on the inhibitor.", "known_errors": "Such calculations failed our test of whether they predict a measured selectivity. A kinetic rule, which we fixed beforehand, turned their energies into a call of growth on one surface, on the other, or with no selectivity. It was right for 22 of 50 published cases (44%), where always saying “no selectivity” is right for 25. Of the 25 selective cases it got 6 and had 3 backwards, and it called 9 of the other 25 selective. Where all the functionals agreed it was right for 19 of 38. On 24 further cases it got 11, as does that same guess. This tests the slabs, the energies and that rule together, and says nothing of any one energy's accuracy. The simpler comparisons of rates that are given here weren't tested themselves, and neither they nor the methods' agreement should be read as a forecast of whether or where a film grows. Each surface is one small, ideal patch, which is taken to stay as it is. A rate is that of the most reactive site that was found, however scarce, so a face with few such sites can seem as reactive as one with many. Steps, grain boundaries, dirt, later reactions, the precursor's decomposition in the gas and the growth of nuclei are left out, so a ratio of first steps' rates isn't a film's selectivity. This method's transition states missed our check against measurements: r²SCAN+rVV10 put 18 of 19, mostly of small molecules on silicon and metals, lower against the gas than experiments do, and was off by 0.38 eV on average (76% of their mean size, or 3.7 decades in a rate at 250 °C), and rev-vdW-DF2 by 0.30 eV (59%). A second check judged r²SCAN+rVV10's mean errors by pass marks that we fixed beforehand. Its measurements are mostly of small molecules, and its desorptions mostly of weakly bound ones, near 200 K. The 55 free-energy barriers to desorption from metals were 22% off, mostly too high, which passes, but is no better than guessing one value for all (rev-vdW-DF2 was 30% off, mostly too low, and misses). Without Au and Ag r²SCAN+rVV10's error is 32%, which would miss. The 31 on bare oxides and graphite were 18% off, which passes (rev-vdW-DF2 was 29% off, and misses). The 20 prefactors of desorption were 1.5 decades off, mostly too high, which only just passes, but is no better than guessing one value for all. The 16 free-energy barriers to a first reaction on metals were 26% off, mostly too low, which misses (rev-vdW-DF2 was 26% off, mostly too low, and misses). The 14 free-energy barriers to a layer's decomposition on metals were 51% off, mostly too high, which misses, and is no better than guessing one value for all (rev-vdW-DF2 was 50% off, and misses). The worst was four times too high, in a perfect layer that left its fragments no free site, and 3 more layers gave no value. The 10 chances that a precursor reacts at a collision were 4.2 decades off, too high in 8, which misses, and is no better than guessing one value for all (rev-vdW-DF2 was 4.0 decades off, too high in 8, and misses). About half of those references are our estimates from the dose that saturates a face, whereas the calculation is for its best site. The 12 chances that H₂ or CH₄ reacts at a collision with a metal were 1.6 decades off, too high in 12, which passes (rev-vdW-DF2 was 1.0 decades off, too high in 10, and passes). The 43 full layers' densities were 27% off, which misses. On metals the outcome was right for 42 of 43 molecules that react on heating, and 18 of 27 that leave whole, which misses. Another 5 of its slowest cases hadn't ended. No rate was checked for a precursor of Mo, Ru or Hf, on a native oxide, or for any precursor on a layer. The Si₃N₄ slab isn't in its lowest form. The values here count from the slab as it was prepared, unless they say otherwise.", "definitions": "Energies are electronic ones, in eV, with no zero-point term. A binding energy, a top and a reaction energy count from the surface and the molecule apart, and are negative where they lie lower. A reaction's top is its highest saddle, or what stands in for one, and its products may lie higher still. Its barrier is that top above the whole molecule's bound state, as it's given. No barrier was searched between that state and the gas or a path's start, so the desorption barrier is taken as the binding's size. A reaction's values are those of the site where its path was followed, and its product may lie lower at another. A table of the fastest reaction's rates takes each method's own fastest at each temperature. But on a layer each reaction's way in from the gas was followed too, and gives the top where it's the harder step. A layer's loss counts from the intact layer, with any co-reactant apart. It's that of one of the better-held molecules, so a weaker one may go sooner, and the last ones later. A method that has no value for it is given r²SCAN+rVV10's in the fates. Those and the uptakes are a freshly dosed layer's, before any co-reactant. A star marks what is bound to the surface, and ·H a molecule or ligand that has taken up a hydrogen.", "rates": {"about": "Rates are by transition-state theory, from each named method's energies on r²SCAN+rVV10's structures, with a value for each temperature. The spread is the range of the methods' logarithms. rev-vdW-DF2 and optB88-vdW are close kin, so their agreement shows little. Gases are ideal, with their translation, rigid rotation, symmetry number and spin. Calculated vibrations are r²SCAN+rVV10's harmonic ones, of the whole molecule and of the surface's light atoms that it engages. A small imaginary one counts as real, and any under 50 cm⁻¹ is raised to that. Estimated vibrations come from a rule of ours, which turns a gas's rigid motions into soft vibrations and is fitted to calculated ones, so their prefactors are only typical ones. On 919 calculated states, most of them outside that fit, it misses the free energy's thermal part by 12% on average (about 13-fold in a rate at 280 °C), and by far more with bulky ligands, so it's shifted to match a like calculated state where there is one. For a bulky precursor that is bonded or reacting on an insulator's layer, that shift instead comes from fits of ours to how tightly its structure is held, made on about 4,000 calculated states. With each face left out in turn, they miss those states' thermal part by 5% on average (about threefold in a rate at 250 °C). They're less sure in the most crowded states, and at a top that is no saddle. On a conductor's layer the same fits are used, and are less sure, since they were made on insulators. They're corrected there by half of their mean miss on the clean face, for that precursor or else for others. Every site is taken to cover 0.2 nm², to match the calculated one, to ignore its neighbours and to trap each molecule that strikes it while it's empty. Desorption follows from that by detailed balance. “At once” marks a constant over kT/h, about 10¹³ s⁻¹, where this theory fails and no spread is given. A reaction's rate is how fast an unreacted site is converted for good, if that were its only reaction. A product can fall back until its by-product leaves, or until a further step uses it up, which is assumed to take a second. Only the time that a site spends unreacted is counted, so a rate can exceed that step's. A layer's group that leaves as a molecule counts as lost only once it's in the gas. An H atom that splits off an arriving molecule on a metal is assumed not to return. The rate includes the wait for a molecule, so it can't exceed the collisions, and methods that all reach that limit may still differ on the barrier. Tunnelling, other conformers and a weakly bound molecule's free gliding are left out, so the spread isn't the whole error. These are single steps on an ideal face, and not rates of growth.", "celsius": [150, 250, 350], "pressures_Pa": {"precursor": 10, "inhibitor": 100, "co-reactant": 100}}, "surfaces": {"Ru(0001)": {"is": "bare Ru(0001)", "work_function_eV": {"r²SCAN+rVV10": 5.15}}, "Si₃N₄": {"is": "amorphous Si₃N₄ with 4.3 NH₂ and 4.3 NH per nm²", "note": "This is one patch of 1.2 nm² of one glass, whose sites differ from each other and from other patches'. Its top has tetrahedra that share an edge, which may be unusually reactive.", "slab's_band_edges_from_the_vacuum_eV": {"r²SCAN+rVV10": {"highest_filled": -4.53, "lowest_empty": -0.76}, "HSE06-D3(BJ)": {"highest_filled": -5.15, "lowest_empty": -0.75}}}}, "precursor_on_the_clean_surfaces": {"Ru(0001)": {"cell": "1.01 nm², 64 atoms before the gas, 3×3 k-points and 510 eV", "doubts": ["Some of these results are doubtful; see the notes after them."], "whole_molecule": {"held_by": "3 bonds between its Ru and the face's Ru and 5 bonds between its C and the face's Ru", "shortest_distances_Å": {"its Ru to the face's Ru": 2.56, "its C to the face's Ru": 2.14}, "its_most_stretched_bond": "Ru–C, by 114%", "bader_charge_of_the_bound_molecule_e": -0.38, "binding_energy_eV": {"r²SCAN+rVV10": -3.15, "rev-vdW-DF2": -2.7, "optB88-vdW": -2.62, "spread": "0.53 eV (17%)"}, "vibrations": "calculated", "desorption": {"log10_prefactor_per_second_at_250_C": 18.1, "log10_rate_constant_per_second": {"r²SCAN+rVV10": [-20.3, -13.0, -8.0], "rev-vdW-DF2": [-15.0, -8.6, -4.3], "optB88-vdW": [-14.0, -7.9, -3.7], "spread": [6.3, 5.1, 4.3]}}}, "fastest_reaction_by_r²SCAN+rVV10_at_250_C": {"equation": "Ru(EtCp)₂ → C₁₄H₁₇Ru* + H*, by C–H scission", "doubts": ["Its top is the highest structure on the lowest way through all that DFT's search calculated, and may be no true saddle.", "Some of these results are doubtful; see the notes after them."], "sort": "scission of one of its C–H bonds", "lengths_at_its_top_Å": {"C–H, parting": 1.44}, "bader_charge_of_the_gas's_atoms_at_its_end_e": -0.59, "reaction_energy_eV": {"r²SCAN+rVV10": -3.94, "rev-vdW-DF2": -3.44, "optB88-vdW": -3.31, "spread": "0.63 eV (16%)"}, "vibrations": "calculated", "log10_prefactor_per_second_at_250_C": 13.0, "notes_on_the_results": {"doubts": ["An approximate top stands in for its transition state, so its rate is rough.", "On its path the molecule comes near its periodic image, so the values include that contact."]}}, "other_reactions": [{"equation": "Ru(EtCp)₂ → Ru(EtCp)* + EtCp*", "no_result": "DFT followed it, but its top, its product or its rate was unsound, so its values are left out. As calculated it wasn't clearly faster than those that are given, though it might be."}], "notes_on_the_results": {"doubts": ["The bound molecule comes within 2.3 Å of its periodic image, so its energy includes that contact.", "The bound molecule has a bond far longer than in the gas (Ru–C, by 114%), so it's only loosely called whole. Its binding, and the barriers that count from it, are those of a molecule that has already opened or partly come apart."]}}, "Si₃N₄": {"cell": "1.16 nm², 105 atoms before the gas, 1×1 k-points and 510 eV", "doubts": ["Some of these results are doubtful; see the notes after them."], "whole_molecule": {"held_by": "no bond or hydrogen bond, going by distances", "shortest_distances_Å": {"its H to the face's Si": 2.65}, "bader_charge_of_the_bound_molecule_e": -0.01, "binding_energy_eV": {"r²SCAN+rVV10": -0.91, "rev-vdW-DF2": -0.8, "optB88-vdW": -1.08, "HSE06-D3(BJ)": -1.05, "ωB97M-V": -1.04, "spread": "0.28 eV (31%)"}, "vibrations": "calculated", "desorption": {"log10_prefactor_per_second_at_250_C": 17.6, "log10_rate_constant_per_second": {"r²SCAN+rVV10": [8.0, 9.8, 11.0], "rev-vdW-DF2": [9.3, 10.9, 12.0], "optB88-vdW": [6.0, 8.2, 9.7], "HSE06-D3(BJ)": [6.3, 8.5, 9.9], "ωB97M-V": [6.5, 8.6, 10.0], "spread": [3.3, 2.7, 2.3]}}}, "fastest_reaction_by_r²SCAN+rVV10_at_250_C": {"equation": "N–H* + Ru(EtCp)₂ → N–Ru(EtCp)* + EtCpH", "doubts": ["Some of these results are doubtful; see the notes after them."], "sort": "exchange of its EtCp with the face's N–H", "lengths_at_its_top_Å": {"N–H, parting": 1.43, "H–C, forming": 1.29, "Ru–N, forming": 2.11}, "reaction_energy_with_the_by_product_in_the_gas_eV": {"r²SCAN+rVV10": 1.74, "rev-vdW-DF2": 1.67, "optB88-vdW": 1.47, "HSE06-D3(BJ)": 1.69, "ωB97M-V": 1.82, "spread": "0.35 eV (20%)"}, "desorption_barrier_of_the_by_product_eV": {"r²SCAN+rVV10": 0.66, "rev-vdW-DF2": 0.56, "optB88-vdW": 0.74, "HSE06-D3(BJ)": 0.54, "ωB97M-V": 0.48, "spread": "0.26 eV (39%)"}, "vibrations": "calculated", "log10_prefactor_per_second_at_250_C": 12.3, "notes_on_the_results": {"doubts": ["A stretch of its way has no located saddle, and a higher one may lie there.", "A path with a saddle 0.18 eV lower was passed over, for its poorer product or its other stages."]}}, "notes_on_the_results": {"doubts": ["The bound molecule comes within 2.7 Å of its periodic image, so its energy includes that contact."]}}}, "inhibitor_on_the_clean_surfaces": {"Ru(0001)": {"cell": "1.01 nm², 64 atoms before the gas, 3×3 k-points and 510 eV", "whole_molecule": {"held_by": "2 bonds between its Cl and the face's Ru", "shortest_distances_Å": {"its Cl to the face's Ru": 2.6}, "bader_charge_of_the_bound_molecule_e": -0.05, "binding_energy_eV": {"r²SCAN+rVV10": -1.11, "rev-vdW-DF2": -0.83, "optB88-vdW": -0.91, "spread": "0.28 eV (25%)"}, "vibrations": "calculated", "desorption": {"log10_prefactor_per_second_at_250_C": 17.7, "log10_rate_constant_per_second": {"r²SCAN+rVV10": [5.3, 7.7, 9.3], "rev-vdW-DF2": [8.6, 10.4, 11.5], "optB88-vdW": [7.6, 9.5, 10.8], "spread": [3.3, 2.7, 2.2]}}}, "fastest_reaction_by_r²SCAN+rVV10_at_250_C": {"equation": "Si(nPr)Cl₃ → SiC₃H₇Cl* + Cl* + Cl*, in which further bonds part too", "doubts": ["Some of these results are doubtful; see the notes after them."], "sort": "scission of its Si–Cl bond", "lengths_at_its_top_Å": {"Si–Cl, parting": 2.14}, "bader_charge_of_the_gas's_atoms_at_its_end_e": -0.69, "reaction_energy_eV": {"r²SCAN+rVV10": -4.07, "rev-vdW-DF2": -3.61, "optB88-vdW": -3.47, "spread": "0.60 eV (15%)"}, "vibrations": "calculated", "log10_prefactor_per_second_at_250_C": 12.4, "notes_on_the_results": {"doubts": ["Bonds other than its own changed too, and the energies include that.", "Its reaction energy is that of a lower form of the product, to which no way was calculated."]}}, "other_reactions": [{"equation": "Si(nPr)Cl₃ → SiC₃H₇* + Cl* + Cl* + Cl*", "doubts": ["Some of these results are doubtful; see the notes after them."], "r²SCAN+rVV10": {"reaction_energy_eV": -4.7}, "notes_on_the_results": {"doubts": ["Its reaction energy is that of a lower form of the product, to which no way was calculated."]}}]}, "Si₃N₄": {"cell": "1.16 nm², 105 atoms before the gas, 1×1 k-points and 510 eV", "whole_molecule": {"held_by": "no bond or hydrogen bond, going by distances", "shortest_distances_Å": {"its Cl to the face's H": 2.68}, "bader_charge_of_the_bound_molecule_e": -0.02, "binding_energy_eV": {"r²SCAN+rVV10": -0.68, "rev-vdW-DF2": -0.61, "optB88-vdW": -0.82, "HSE06-D3(BJ)": -0.84, "ωB97M-V": -0.75, "spread": "0.23 eV (34%)"}, "vibrations": "calculated", "desorption": {"log10_prefactor_per_second_at_250_C": 17.5, "log10_rate_constant_per_second": {"r²SCAN+rVV10": [10.6, 12.0, 12.8], "rev-vdW-DF2": [11.5, 12.6, "at once"], "optB88-vdW": [8.9, 10.6, 11.7], "HSE06-D3(BJ)": [8.8, 10.4, 11.6], "ωB97M-V": [9.8, 11.2, 12.2], "spread": [2.7, 2.2, null]}}}, "fastest_reaction_by_r²SCAN+rVV10_at_250_C": {"equation": "N–H* + Si(nPr)Cl₃ → N–Si(nPr)Cl₂* + HCl", "sort": "exchange of its Cl with the face's N–H", "lengths_at_its_top_Å": {"N–H, parting": 1.02, "Si–Cl, parting": 2.15, "Si–N, forming": 2.12}, "vibrations": "calculated", "log10_prefactor_per_second_at_250_C": 10.5}}}, "inhibitor_layers": {"Ru(0001)": {"form": "a layer of SiC₃H₇Cl and Cl from Si(nPr)Cl₃, held by Si–Ru and Cl–Ru bonds (Si(nPr)Cl₃ → SiC₃H₇Cl* + 2 Cl*)", "doubts": ["Some of these results are doubtful; see the notes after them."], "molecules_in_the_cell": 2, "molecules_per_nm2": 1.3, "height_Å": 5.3, "bonds_to_the_face_of_its_largest_fragment": {"Si–Ru": {"for_each_molecule": 2.0, "mean_Å": 2.35}, "Cl–Ru": {"for_each_molecule": 1.0, "mean_Å": 2.51}}, "share_of_the_face_hidden_from_above": 0.64, "widest_opening_from_above_Å": 4.7, "widest_opening_with_one_missing_Å": 6.9, "energy_of_adding_the_first_eV": {"r²SCAN+rVV10": -4.3, "rev-vdW-DF2": -3.79, "optB88-vdW": -3.65, "spread": "0.65 eV (15%)"}, "loss_by_heat": {"equation": "C₃H₇ClSi* → C₃H₇* + ClSi*", "doubts": ["Some of these results are doubtful; see the notes after them."], "reaction_energy_eV": {"r²SCAN+rVV10": 0.27, "rev-vdW-DF2": 0.27, "optB88-vdW": 0.35, "spread": "0.08 eV (30%)"}, "vibrations": "estimated", "log10_rate_of_crossing_its_top_per_molecule_per_second": {"r²SCAN+rVV10": [3.9, 5.7, 7.0], "rev-vdW-DF2": [4.4, 6.1, 7.3], "optB88-vdW": [3.8, 5.7, 6.9], "spread": [0.6, 0.4, 0.4]}, "notes_on_the_results": {"doubts": ["By r²SCAN+rVV10 at 250 °C its product mostly falls back, so its rate of crossing is an upper limit on its decomposing by this path.", "A stretch of its way has no located saddle, and a higher one may lie there.", "Its top has no imaginary vibration among the atoms that were moved, so it's very flat, or needs more of the face to move.", "In C₃H₇ClSi* → C₃H₇* + ClSi* nothing was followed to the gas. Its products lie where the path ended, which may be far above their lowest places. So the molecule may decompose nearly as fast as it crosses that top."]}}, "notes_on_the_results": {"doubts": ["A lone molecule's first product reacted further as DFT relaxed it, and the layer is of what it became. In a crowded layer that might not happen."]}}, "Si₃N₄": {"form": "a layer of SiC₃H₇Cl₂ from Si(nPr)Cl₃, held by Si–N bonds, in place of some of the face's H (Si(nPr)Cl₃ + H* → SiC₃H₇Cl₂* + HCl)", "doubts": ["Some of these results are doubtful; see the notes after them."], "molecules_in_the_cell": 3, "molecules_per_nm2": 2.6, "height_Å": 5.2, "bonds_to_the_face": {"Si–N": {"for_each_molecule": 1.0, "mean_Å": 1.69}}, "share_of_the_face_hidden_from_above": 0.86, "widest_opening_from_above_Å": 2.5, "widest_opening_with_one_missing_Å": 4.0, "face's_protons_left_in_the_cell": {"N–H": 12}, "energy_of_adding_the_first_eV": {"r²SCAN+rVV10": -0.54, "rev-vdW-DF2": -0.52, "optB88-vdW": -0.7, "HSE06-D3(BJ)": -0.77, "ωB97M-V": -0.68, "spread": "0.25 eV (46%)"}, "loss_by_heat": {"equation": "C₃H₈Cl₂NSi* + H* → C₃H₉Cl₂NSi", "doubts": ["Some of these results are doubtful; see the notes after them."], "reaction_energy_with_the_by_product_in_the_gas_eV": {"r²SCAN+rVV10": 3.14, "rev-vdW-DF2": 2.82, "optB88-vdW": 3.2, "HSE06-D3(BJ)": 3.37, "ωB97M-V": 3.46, "spread": "0.64 eV (20%)"}, "vibrations": "calculated", "log10_rate_per_molecule_per_second": {"r²SCAN+rVV10": [-19.3, -13.1, -8.8], "rev-vdW-DF2": [-17.2, -11.4, -7.4], "optB88-vdW": [-18.3, -12.2, -8.0], "HSE06-D3(BJ)": [-19.6, -13.0, -8.7], "ωB97M-V": [-20.8, -14.1, -9.6], "spread": [3.6, 2.7, 2.2]}, "notes_on_the_results": {"doubts": ["The layer is crowded, in that its weakest molecule gains 0.6 eV less than a lone one in r²SCAN+rVV10. Any one molecule's loss can relieve that, so a fast loss may only thin the layer."]}}, "loss_by_H₂": {"equation": "C₃H₇Cl₂Si* + H₂ → C₃H₈Cl₂Si + H*", "doubts": ["Some of these results are doubtful; see the notes after them."], "reaction_energy_with_the_by_product_in_the_gas_eV": {"r²SCAN+rVV10": 1.14, "rev-vdW-DF2": 1.07, "optB88-vdW": 1.37, "HSE06-D3(BJ)": 1.24, "ωB97M-V": 1.33, "spread": "0.30 eV (26%)"}, "vibrations": "calculated", "log10_rate_per_molecule_per_second": {"r²SCAN+rVV10": [-20.7, -16.1, -13.0], "rev-vdW-DF2": [-20.4, -15.8, -12.8], "optB88-vdW": [-21.3, -16.5, -13.3], "HSE06-D3(BJ)": [-20.5, -15.9, -12.8], "ωB97M-V": [-22.7, -17.7, -14.3], "spread": [2.3, 1.9, 1.5]}, "notes_on_the_results": {"doubts": ["A stretch of its way has no located saddle, and a higher one may lie there.", "The layer is crowded, in that its weakest molecule gains 0.6 eV less than a lone one in r²SCAN+rVV10. Any one molecule's loss can relieve that, so a fast loss may only thin the layer."]}}, "notes_on_the_results": {"doubts": ["Its first molecule's energy is -0.54 eV in r²SCAN+rVV10, where the separate calculation of its reactions on the clean face gave -0.04, at another site or in another pose or cell."]}}}, "precursor_on_a_full_layer": {"Ru(0001)": {"note": "These take the layer as given, though r²SCAN+rVV10 doesn't show it to stay at 150 or 250 or 350 °C.", "cell": "1.57 nm², with 128 atoms in the slab and its layer, 2×2 k-points and a cutoff of 510 eV", "not_searched": ["No further reaction was searched, since in the learned potential the precursor reacts freely with the face itself."], "whole_molecule": {"held_by": "bonding of its C to the face's Ru", "shortest_distances_Å": {"its C to the face's Ru": 2.35}, "height_of_its_Ru_above_the_undisturbed_layer's_highest_heavy_atom_Å": -1.5, "bader_charge_of_the_bound_molecule_e": 0.05, "binding_energy_eV": {"r²SCAN+rVV10": -1.73, "rev-vdW-DF2": -1.33, "optB88-vdW": -1.48, "spread": "0.40 eV (23%)"}, "vibrations": "estimated", "desorption": {"log10_prefactor_per_second_at_250_C": 18.1, "log10_rate_constant_per_second": {"r²SCAN+rVV10": [-2.2, 1.7, 4.3], "rev-vdW-DF2": [2.5, 5.5, 7.5], "optB88-vdW": [0.8, 4.1, 6.3], "spread": [4.7, 3.8, 3.2]}}}, "other_reactions": [{"equation": "Ru(EtCp)₂ → its products* (C–H parted)", "doubts": ["Some of these results are doubtful; see the notes after them."], "r²SCAN+rVV10": {"reaction_energy_eV": -1.07}, "notes_on_the_results": {"doubts": ["No barrier was found.", "At 250 °C its product mostly falls back.", "That nothing hinders its way from the gas is the learned potential's finding alone.", "The search moved inhibitors by up to 1.6 Å across the face, and the energies include that. No barrier to those moves was calculated, so the layer may block more than this shows."]}}]}, "Si₃N₄": {"cell": "1.16 nm², with 141 atoms in the slab and its layer, 1×1 k-points and a cutoff of 510 eV", "whole_molecule": {"held_by": "no bond or hydrogen bond, going by distances", "shortest_distances_Å": {"its H to an inhibitor's Cl": 2.69}, "height_of_its_Ru_above_the_undisturbed_layer's_highest_heavy_atom_Å": 0.9, "bader_charge_of_the_bound_molecule_e": 0.01, "binding_energy_eV": {"r²SCAN+rVV10": -0.85, "rev-vdW-DF2": -0.81, "optB88-vdW": -1.18, "HSE06-D3(BJ)": -0.9, "ωB97M-V": -1.02, "spread": "0.37 eV (44%)"}, "vibrations": "estimated", "desorption": {"log10_prefactor_per_second_at_250_C": 18.2, "log10_rate_constant_per_second": {"r²SCAN+rVV10": [9.5, 11.2, 12.3], "rev-vdW-DF2": [9.9, 11.5, 12.6], "optB88-vdW": [5.5, 7.9, 9.6], "HSE06-D3(BJ)": [8.8, 10.6, 11.8], "ωB97M-V": [7.4, 9.5, 10.9], "spread": [4.4, 3.6, 3.0]}}}, "fastest_reaction_by_r²SCAN+rVV10_at_250_C": {"equation": "N–H* + Ru(EtCp)₂ → N–Ru(EtCp)* + EtCpH", "doubts": ["Its way in between the inhibitors wasn't followed all the way from the gas, and may have a higher point."], "sort": "exchange of its EtCp with the face's N–H", "lengths_at_its_top_Å": {"N–H, parting": 1.65, "H–C, forming": 3.03, "Ru–N, forming": 2.22}, "reaction_energy_with_the_by_product_in_the_gas_eV": {"r²SCAN+rVV10": 2.32, "rev-vdW-DF2": 2.3, "optB88-vdW": 2.02, "HSE06-D3(BJ)": 2.23, "ωB97M-V": 2.31, "spread": "0.30 eV (13%)"}, "vibrations": "estimated", "log10_prefactor_per_second_at_250_C": 12.9}}}, "precursor_on_a_layer_with_one_molecule_missing": {"Ru(0001)": {"note": "These take the layer as given, though r²SCAN+rVV10 doesn't show it to stay at 150 or 250 or 350 °C.", "cell": "1.57 nm², with 114 atoms in the slab and its layer, 2×2 k-points and a cutoff of 510 eV", "not_searched": ["No further reaction was searched, since in the learned potential the precursor reacts freely with the face itself."], "whole_molecule": {"held_by": "bonding of its Ru to the face's Ru and bonding of its C to the face's Ru", "shortest_distances_Å": {"its C to the face's Ru": 2.14, "its Ru to the face's Ru": 2.45}, "height_of_its_Ru_above_the_undisturbed_layer's_highest_heavy_atom_Å": -1.3, "bader_charge_of_the_bound_molecule_e": -0.33, "binding_energy_eV": {"r²SCAN+rVV10": -2.85, "rev-vdW-DF2": -2.38, "optB88-vdW": -2.39, "spread": "0.47 eV (16%)"}, "vibrations": "estimated", "desorption": {"log10_prefactor_per_second_at_250_C": 19.1, "log10_rate_constant_per_second": {"r²SCAN+rVV10": [-14.5, -8.1, -3.7], "rev-vdW-DF2": [-8.9, -3.6, 0.0], "optB88-vdW": [-9.1, -3.7, -0.1], "spread": [5.6, 4.5, 3.7]}}}, "fastest_reaction_by_r²SCAN+rVV10_at_250_C": {"equation": "Ru(EtCp)₂ → C₁₄H₁₇Ru* + H*, by C–H scission", "sort": "scission of one of its C–H bonds", "lengths_at_its_top_Å": {"C–H, parting": 1.55}, "reaction_energy_eV": {"r²SCAN+rVV10": -3.21, "rev-vdW-DF2": -2.7, "optB88-vdW": -2.63, "spread": "0.58 eV (18%)"}, "vibrations": "estimated", "log10_prefactor_per_second_at_250_C": 12.8}}, "Si₃N₄": {"cell": "1.16 nm², with 129 atoms in the slab and its layer, 1×1 k-points and a cutoff of 510 eV", "whole_molecule": {"held_by": "no bond or hydrogen bond, going by distances", "shortest_distances_Å": {"its H to an inhibitor's Cl": 2.81}, "height_of_its_Ru_above_the_undisturbed_layer's_highest_heavy_atom_Å": 1.5, "bader_charge_of_the_bound_molecule_e": 0.0, "binding_energy_eV": {"r²SCAN+rVV10": -0.75, "rev-vdW-DF2": -0.67, "optB88-vdW": -0.99, "HSE06-D3(BJ)": -0.8, "ωB97M-V": -0.89, "spread": "0.32 eV (43%)"}, "vibrations": "estimated", "desorption": {"log10_prefactor_per_second_at_250_C": 18.2, "log10_rate_constant_per_second": {"r²SCAN+rVV10": [10.6, 12.1, 13.1], "rev-vdW-DF2": [11.5, 12.8, "at once"], "optB88-vdW": [7.7, 9.8, 11.1], "HSE06-D3(BJ)": [10.0, 11.6, 12.7], "ωB97M-V": [9.0, 10.8, 12.0], "spread": [3.8, 3.0, null]}}}, "fastest_reaction_by_r²SCAN+rVV10_at_250_C": {"equation": "N–H* + Ru(EtCp)₂ → N–Ru(EtCp)* + EtCpH", "sort": "exchange of its EtCp with the face's N–H", "lengths_at_its_top_Å": {"N–H, parting": 1.37, "H–C, forming": 1.35, "Ru–N, forming": 2.27}, "reaction_energy_with_the_by_product_in_the_gas_eV": {"r²SCAN+rVV10": 2.31, "rev-vdW-DF2": 2.27, "optB88-vdW": 2.02, "HSE06-D3(BJ)": 2.29, "ωB97M-V": 2.34, "spread": "0.32 eV (14%)"}, "vibrations": "estimated", "log10_prefactor_per_second_at_250_C": 12.0}}}, "comparison": {"about": "These are calculated steps on ideal slabs, and no forecast of whether or where a film grows, even where the methods agree. A rule that we built on such steps called 22 of 50 published cases of selective deposition rightly (44%), where always saying “no selectivity” gets 25. What follows comes from the same states as the rates above. The precursor's uptake is how often an empty site gains it for at least a second. Where the bound molecule stays that long, every collision is assumed to count, less any that a calculated saddle before that state turns back. Otherwise it's the collisions times the chance of its likeliest reaction that leaves its central atom there. It has a range where a product can fall back or carry that atom off, or where the whole molecule, if it ignored its neighbours, would fill most sites but leaves within a second, as the further step that uses that state up takes a second or no time. Where r²SCAN+rVV10 has a by-product leave within that second, its calculated exit is the further step, and gives no range. By our own criterion the inhibitor stays where a lone molecule takes the layer's form within 100 s at 100 Pa, and then can't return to the gas within a second. A form that loses an H to a metal, or an acidic one to a bare metallic nitride's N or a metal's adsorbed O (whose hop to the metal is assumed), stays instead unless it's over 0.2 eV uphill in free energy, with that H adsorbed or gone as H₂ at 0.1 Pa, and always where we lack the H's energy. The layer is then taken to be complete, unless heat removes one of its molecules, or takes one over the top of a scission on a metal (other than a β hydrogen's), within a second, which may only thin it, and the precursor then has no rate. Nor has it where a form that wouldn't last crosses such a top, or loses one of two fragments other than H, sooner than it returns to the gas. Otherwise, where no form stays the surface is taken to be clean, though a few molecules may still break there, and where only another form does, whose layer wasn't calculated, the precursor has no rate. A layer is full by our own cut-off on what a further molecule gains, and a missing molecule's site is as it was before the inhibitor came. Further bonds, cross-links and reactions of a molecule's leftover ligands are left out, and only a few sorts of loss were searched. A form that has given off a by-product is assumed not to return, though on a hydroxylated oxide it might, by taking a neighbouring OH's proton.", "the_inhibitor's_fate": {"Ru(0001)": {"r²SCAN+rVV10": ["thins or decomposes", "thins or decomposes", "thins or decomposes"], "rev-vdW-DF2": ["thins or decomposes", "thins or decomposes", "thins or decomposes"], "optB88-vdW": ["thins or decomposes", "thins or decomposes", "thins or decomposes"]}, "Si₃N₄": {"r²SCAN+rVV10": ["stays", "stays", "stays"], "rev-vdW-DF2": ["stays", "stays", "stays"], "optB88-vdW": ["stays", "stays", "stays"], "HSE06-D3(BJ)": ["stays", "stays", "stays"], "ωB97M-V": ["stays", "stays", "stays"]}}, "log10_of_the_precursor's_uptake_on_Ru(0001)_over_that_on_Si₃N₄": {"without the inhibitor": {"r²SCAN+rVV10": [24.2, 20.6, 18.1], "rev-vdW-DF2": [24.3, 20.7, 18.2], "optB88-vdW": [20.4, 17.5, 15.5], "spread": [3.9, 3.2, 2.7]}}, "at_250_C": {"the inhibitor": "By r²SCAN+rVV10, on Ru(0001) the inhibitor thins or decomposes, and on Si₃N₄ it stays. On Ru(0001) heat breaks up a better-held molecule of the layer in very roughly 10^-6 s (C₃H₇ClSi* → C₃H₇* + ClSi*, +0.3 eV), though its fragments may rejoin. What that leaves can differ from the calculated gap. On Ru(0001) the layer is of what a lone molecule went on to become (Si(nPr)Cl₃ → SiC₃H₇Cl* + 2 Cl*) after scission of its Si–Cl bond, which might not happen in a crowd. On Si₃N₄ each of its molecules keeps a reactive group on its Si, whose further reactions are left out.", "without the inhibitor": "By r²SCAN+rVV10, on Ru(0001) the precursor binds by 3.2 eV and stays, and is assumed to be taken up at every collision, which is an upper limit, as any barrier on its way in is left out. On Ru(0001) its bound state already has a bond far longer than in the gas, and so is partly reacted. On Si₃N₄ the precursor is taken up by reacting (N–H* + Ru(EtCp)₂ → N–Ru(EtCp)* + EtCpH), at under 10^-10 s⁻¹. On Si₃N₄ part of that reaction's way has no calculated top, so the rate may be too high. On Si₃N₄ that reaction may have an easier way than the one that is given, so the rate may be too low. Its calculated uptake is at least tenfold faster on Ru(0001) by all 3 methods."}}, "run_times": {"about": "Measured hours of all the calculations that this pair draws on, most of which other records share. A card is a GPU.", "programs": ["dft", "dft", "PET-MAD-S 1.6.0", "simple-dftd3 1.7"], "r²SCAN+rVV10": {"core_hours": 1533.0, "card_hours": 0.31}, "rev-vdW-DF2": {"core_hours": 185.36}, "optB88-vdW": {"core_hours": 168.1}, "HSE06-D3(BJ)": {"core_hours": 39.52, "card_hours": 0.09}, "ωB97M-V": {"core_hours": 186.75, "card_hours": 0.19}, "searches, and other runs": {"core_hours": 550.74, "card_hours": 0.25}}}